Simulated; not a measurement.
{"film": "amorphous In–Ga–Zn oxide (In:Ga:Zn = 3:2:1)", "defect": "none", "method": "Plane-wave PAW DFT in VASP 6.6.1, with the potentials In_d, Ga_d_GW, Zn, O and H, at 450 eV, in a periodic amorphous cell of about 72 metal atoms, made self-consistent at the one k-point (¼, ¼, ¼). Each run begins with a rough one in PBEsol, which in a charged cell gives a BRMIX warning, as it starts from neutral atoms. Every run is a single point at a structure that r²SCAN relaxed in our DFT code, in a cell that a learned potential had quenched. r²SCAN and LAK are meta-GGAs, and HSE06 is a screened hybrid. A quadrupole coupling, as NMR sees it, is C_Q = eQV_zz/h, where V_zz is the largest principal value in size of the electric field gradient at the nucleus, with the atoms at rest and no spin. η is that tensor's asymmetry, from 0 to 1, and near 1 the sign of C_Q means little. Q is 2.85783 for ²H, −25.58 for ¹⁷O, 772 for ¹¹⁵In, 107 for ⁷¹Ga and 122 for ⁶⁷Zn, in mb (Pyykkö, Mol. Phys. 116, 1328, 2018), the last good to 8%. The cores are frozen, so their polarisation is left out. Semicore r²SCAN frees the s and p shells under the metals' d shells, with their _sv_GW potentials at 520 eV. In, Ga and Zn count as bonded to O within 2.65, 2.35 and 2.5 Å, and to H within 2.45, 2.2 and 2.25, and H to O within 1.3.", "film's_making": "The film is modelled by 8 cubic, periodic and stoichiometric cells of 174 atoms, with no surface and no hydrogen of their own. A learned potential cooled each from a melt, at 10 K/ps from 1,900 to 700 K, at no pressure. r²SCAN relaxed the cells to zero pressure, though a cube keeps a shear stress of about 1 GPa, and aged them: it put a vacancy (neutral, and +2) or a proton at each O, or a hydride beside each metal atom, relaxed, undid that and relaxed again, and kept any form that was over 0.04 eV lower with no O–O or metal–metal bond. A wider search can still find lower ones. A sputtered or ALD film isn't made so, and its structure may differ.", "known_errors": "Against PySCF's r²SCAN with all electrons in 11 small molecules, the gradients at In, Ga and Zn were on average 10 to 12% too small with the usual potentials, and 2 to 4% with semicore ones, which free the next s and p shells. With either they were about 4% too small at O, and 3% too large at H. In four cells of amorphous InGaZnO₄, semicore potentials raised In's by 10%, Ga's by 9% and Zn's by 4%. No value here is corrected for that. In five defects' cells with the usual potentials, a cutoff of 600 eV or four k-points moved an element's in r²SCAN by under 1% on average. No larger cell was tried, and no second code has repeated a film.", "lab_check": "Against seven measured couplings of Zn, Ga and O in crystalline oxides and hydroxides, r²SCAN's median miss was 20%, which misses our bar of 15%, LAK's 20% and HSE06's 18%. r²SCAN's were 20 to 26% too small at three Ga, 43% at the one Zn, and up to 17% too large at three O. With semicore potentials, which we tried afterwards, its median miss was 18%. We found none at In or H, or in a film.", "series": "Quadrupole couplings: perfect cells of amorphous In–Ga–Zn oxide (In:Ga:Zn = 3:2:1)", "cell": {"name": "cell 6", "atoms": "In36 Ga24 Zn12 O102", "side_Å": 13.09, "film's_density_g/cm³": 6.15}, "¹¹⁵In": {"columns": "the atom (and its neighbours), its shortest and longest bonds in Å, C_Q in MHz in r²SCAN, LAK, HSE06 and semicore r²SCAN, and η in r²SCAN", "rows": ["0 (5 O) 2.11 2.21 -145 -143 -154 171 0.95", "1 (6 O) 2.07 2.32 -254 -255 -267 -267 0.56", "2 (6 O) 2.14 2.28 160 158 168 177 0.69", "3 (5 O) 2.08 2.18 -94 -93 -100 -109 0.70", "4 (5 O) 2.07 2.19 163 162 171 188 0.74", "5 (5 O) 2.06 2.15 196 194 204 219 0.77", "6 (5 O) 2.00 2.24 -348 -346 -369 -369 0.52", "7 (5 O) 2.07 2.19 -90 -88 -94 99 0.75", "8 (6 O) 2.08 2.50 252 250 264 267 0.31", "9 (6 O) 2.03 2.62 -287 -286 -302 -309 0.98", "10 (5 O) 2.07 2.32 268 264 280 292 0.56", "11 (6 O) 2.07 2.50 -254 -254 -267 -279 0.55", "12 (6 O) 2.07 2.33 176 175 187 197 0.56", "13 (6 O) 2.11 2.37 199 199 209 219 0.20", "14 (5 O) 2.08 2.24 -106 -104 -115 -126 0.88", "15 (7 O) 2.10 2.39 184 183 194 206 0.19", "16 (6 O) 2.12 2.22 -82 -81 -86 -98 0.84", "17 (5 O) 2.09 2.23 -187 -186 -198 -208 0.81", "18 (5 O) 2.05 2.18 147 144 153 162 0.65", "19 (6 O) 2.05 2.55 279 277 -294 299 0.99", "20 (6 O) 2.06 2.51 -166 -165 -174 -176 0.49", "21 (5 O) 2.03 2.29 174 175 187 175 0.78", "22 (6 O) 2.13 2.42 -107 -106 -113 -114 0.71", "23 (5 O) 2.06 2.16 166 164 173 182 0.79", "24 (5 O) 2.12 2.37 -170 -169 -178 -183 0.98", "25 (6 O) 2.11 2.59 178 177 188 190 0.63", "26 (6 O) 2.14 2.34 143 141 151 155 0.73", "27 (5 O) 2.06 2.21 -225 -222 -238 -245 0.77", "28 (5 O) 2.08 2.16 -126 -124 -131 -141 0.79", "29 (5 O) 2.04 2.24 -280 -278 -297 -297 0.50", "30 (6 O) 2.08 2.65 140 138 145 163 0.90", "31 (5 O) 2.07 2.30 232 226 247 264 0.20", "32 (6 O) 2.10 2.43 226 222 237 262 0.90", "33 (5 O) 2.06 2.40 138 137 145 149 0.82", "34 (5 O) 2.07 2.28 -213 -211 -224 -224 0.70", "35 (6 O) 2.11 2.35 -200 -199 -211 -231 0.68"], "mean_size_of_C_Q_MHz": {"all": {"r²SCAN": 188, "LAK": 186, "HSE06": 198, "semicore r²SCAN": 206}, "the 19 with 5 O": {"r²SCAN": 183, "LAK": 181, "HSE06": 192, "semicore r²SCAN": 200}, "the 16 with 6 O": {"r²SCAN": 194, "LAK": 193, "HSE06": 204, "semicore r²SCAN": 213}}}, "⁷¹Ga": {"columns": "the atom (and its neighbours), its shortest and longest bonds in Å, C_Q in MHz in r²SCAN, LAK, HSE06 and semicore r²SCAN, and η in r²SCAN", "rows": ["36 (5 O) 1.87 2.17 -13.2 13.5 -13.7 -14.5 1.00", "37 (4 O) 1.80 1.88 -18.4 -18.5 -19.2 -20.5 0.76", "38 (4 O) 1.82 1.87 19.8 19.7 20.4 21.8 0.36", "39 (4 O) 1.80 1.89 20.6 20.7 21.7 22.5 0.52", "40 (4 O) 1.79 1.93 20.8 20.9 21.8 22.5 0.54", "41 (4 O) 1.82 1.87 10.3 10.3 10.7 11.2 0.95", "42 (4 O) 1.85 1.88 11.0 11.2 11.4 12.3 0.85", "43 (4 O) 1.84 1.89 -8.2 -8.2 -8.6 -9.2 0.82", "44 (4 O) 1.84 1.96 -21.2 -21.1 -22.1 -22.8 0.82", "45 (4 O) 1.84 1.91 18.9 19.0 19.7 20.4 0.84", "46 (5 O) 1.84 2.19 -24.1 -24.3 -24.9 -25.9 0.79", "47 (4 O) 1.83 1.89 -17.8 -17.9 -18.5 -19.5 0.21", "48 (4 O) 1.81 1.86 14.0 14.0 14.5 15.5 0.82", "49 (4 O) 1.83 1.87 -12.5 -12.6 -13.1 -13.7 0.48", "50 (5 O) 1.84 2.00 -15.7 -15.7 -16.2 -17.3 0.86", "51 (6 O) 1.88 2.31 -25.1 -25.5 -26.2 -27.2 0.57", "52 (5 O) 1.87 2.15 -11.9 -12.0 -12.4 -12.8 0.44", "53 (4 O) 1.82 1.85 15.8 15.8 16.5 17.3 0.50", "54 (4 O) 1.84 1.88 -13.6 -13.6 -14.3 14.9 0.99", "55 (4 O) 1.83 1.90 16.4 16.5 17.1 17.4 0.14", "56 (5 O) 1.85 2.15 -5.7 -5.7 -5.9 -6.2 0.74", "57 (4 O) 1.82 1.89 13.4 13.3 13.8 15.0 0.62", "58 (4 O) 1.85 1.91 18.7 18.6 19.2 20.4 0.63", "59 (4 O) 1.82 1.88 15.1 15.0 15.5 16.5 0.95"], "mean_size_of_C_Q_MHz": {"all": {"r²SCAN": 15.9, "LAK": 16.0, "HSE06": 16.6, "semicore r²SCAN": 17.4}, "the 18 with 4 O": {"r²SCAN": 15.9, "LAK": 15.9, "HSE06": 16.6, "semicore r²SCAN": 17.4}, "the 5 with 5 O": {"r²SCAN": 14.1, "LAK": 14.3, "HSE06": 14.6, "semicore r²SCAN": 15.4}}}, "⁶⁷Zn": {"columns": "the atom (and its neighbours), its shortest and longest bonds in Å, C_Q in MHz in r²SCAN, LAK, HSE06 and semicore r²SCAN, and η in r²SCAN", "rows": ["60 (5 O) 1.90 2.33 22.7 22.9 23.2 23.0 0.78", "61 (5 O) 1.93 2.37 30.7 31.2 30.8 32.3 0.88", "62 (4 O) 1.90 2.09 21.9 22.2 22.3 22.5 0.36", "63 (4 O) 1.94 2.04 -9.4 -9.5 -9.7 -10.0 0.29", "64 (4 O) 1.88 2.12 29.8 30.3 30.4 30.6 0.82", "65 (5 O) 1.97 2.16 -17.7 -18.1 -18.2 18.1 0.99", "66 (4 O) 1.89 2.06 -21.5 -21.7 -22.5 -22.8 0.72", "67 (4 O) 1.93 2.16 29.7 30.2 30.1 30.3 0.23", "68 (4 O) 1.96 2.05 14.2 14.6 14.3 14.9 0.24", "69 (5 O) 1.98 2.22 -8.3 -8.4 -8.4 -8.3 0.34", "70 (4 O) 1.93 1.98 -13.3 -13.6 -14.0 -14.1 0.35", "71 (5 O) 1.96 2.20 30.2 30.8 30.3 31.1 0.78"], "mean_size_of_C_Q_MHz": {"all": {"r²SCAN": 20.8, "LAK": 21.1, "HSE06": 21.2, "semicore r²SCAN": 21.5}, "the 7 with 4 O": {"r²SCAN": 20.0, "LAK": 20.3, "HSE06": 20.5, "semicore r²SCAN": 20.8}, "the 5 with 5 O": {"r²SCAN": 21.9, "LAK": 22.3, "HSE06": 22.2, "semicore r²SCAN": 22.6}}}, "¹⁷O": {"columns": "the atom (and its neighbours), its shortest and longest bonds in Å, C_Q in MHz in r²SCAN, LAK, HSE06 and semicore r²SCAN, and η in r²SCAN", "rows": ["72 (In2Ga) 1.82 2.22 5.60 5.18 5.85 5.60 0.31", "73 (InGa2) 1.89 2.08 5.37 5.04 5.62 5.38 0.12", "74 (In4) 2.12 2.50 3.90 3.65 4.10 3.91 0.15", "75 (InGaZn) 1.91 2.22 3.99 3.84 4.12 3.99 0.42", "76 (In2Ga) 1.82 2.16 4.76 4.41 4.96 4.75 0.40", "77 (Ga2Zn) 1.82 1.98 5.02 4.64 5.23 5.02 0.52", "78 (In4) 2.10 2.33 -2.02 -1.87 -2.13 -2.01 0.91", "79 (In3Zn) 2.11 2.22 -3.39 -3.24 -3.56 -3.37 0.90", "80 (In3Zn) 2.01 2.29 1.42 1.34 1.47 1.40 0.83", "81 (In2Ga) 1.84 2.14 5.58 5.17 5.87 5.59 0.36", "82 (In2Ga) 1.82 2.27 5.23 4.86 5.46 5.24 0.44", "83 (In3Ga) 2.00 2.19 3.24 3.05 3.40 3.24 0.91", "84 (InGa2Zn) 1.98 2.15 2.13 1.94 2.25 2.11 0.74", "85 (In3) 2.08 2.15 5.03 4.63 5.33 5.03 0.34", "86 (In3Zn2) 2.06 2.51 -1.28 -1.29 1.25 -1.27 0.93", "87 (In3Zn) 2.04 2.26 1.93 1.85 -2.00 1.91 0.98", "88 (In2Ga) 1.85 2.19 4.69 4.45 4.88 4.71 0.89", "89 (In2Ga) 1.84 2.11 5.97 5.48 6.26 5.97 0.45", "90 (In4) 2.09 2.25 -1.61 -1.56 -1.65 -1.60 0.46", "91 (In2Ga) 1.89 2.15 5.45 5.06 5.72 5.45 0.60", "92 (In2Zn) 1.90 2.10 4.47 4.10 4.71 4.48 0.78", "93 (InGaZn) 1.84 2.07 3.79 3.55 3.98 3.79 0.84", "94 (In3) 2.06 2.13 5.51 5.13 5.75 5.50 0.20", "95 (In2GaZn) 1.88 2.65 4.55 4.36 4.63 4.53 0.52", "96 (In3Zn) 2.02 2.34 2.93 2.79 3.03 2.91 0.30", "97 (InGa2) 1.88 2.21 5.19 4.83 5.39 5.19 0.80", "98 (In4) 2.06 2.20 -1.05 -0.96 -1.13 -1.03 0.14", "99 (In2Ga) 1.84 2.22 5.50 5.15 5.75 5.51 0.47", "100 (In3Ga) 1.85 2.43 -2.80 -2.69 -2.89 -2.81 0.42", "101 (In2GaZn) 1.97 2.19 1.79 1.74 1.84 1.78 0.57", "102 (Ga3) 1.87 1.93 5.62 5.27 5.81 5.62 0.39", "103 (In4) 2.10 2.32 1.38 1.23 1.47 1.36 0.60", "104 (In2Ga) 1.80 2.26 5.33 4.98 5.55 5.33 0.58", "105 (Ga3) 1.88 1.96 6.12 5.83 6.22 6.13 0.19", "106 (In2Ga2) 1.85 2.42 3.87 3.70 3.94 3.87 0.49", "107 (InGa2) 1.85 2.32 4.77 4.41 5.04 4.79 0.95", "108 (InGa2) 1.85 2.20 5.50 5.11 5.73 5.51 0.54", "109 (In2Ga) 1.80 2.16 5.13 4.68 5.40 5.13 0.42", "110 (In2Ga) 1.84 2.13 5.86 5.45 6.11 5.86 0.19", "111 (In2Ga2) 1.84 2.23 2.21 2.11 2.32 2.22 0.73", "112 (In3) 2.00 2.14 3.53 3.11 3.83 3.54 0.66", "113 (Ga2Zn) 1.82 1.96 4.92 4.53 5.14 4.92 0.82", "114 (InGaZn) 1.87 2.09 6.15 5.86 6.32 6.15 0.18", "115 (In2Ga2) 1.89 2.31 2.38 2.24 2.46 2.37 0.28", "116 (InGaZn) 1.82 2.14 4.60 4.33 4.75 4.60 0.93", "117 (InGaZn) 1.84 2.05 5.34 4.94 5.56 5.33 0.51", "118 (GaZn3) 1.85 2.17 3.72 3.56 3.82 3.70 0.85", "119 (In2Ga) 1.85 2.15 5.33 4.95 5.58 5.32 0.22", "120 (In3) 2.10 2.23 5.63 5.34 5.86 5.62 0.48", "121 (InGaZn) 1.82 2.05 3.20 2.96 3.41 3.20 0.50", "122 (InGa2) 1.81 2.27 4.65 4.29 4.90 4.67 0.48", "123 (InGa2) 1.83 2.12 5.07 4.68 5.30 5.07 0.10", "124 (In3Zn) 1.93 2.55 3.32 3.11 3.50 3.32 0.54", "125 (In3Zn) 1.96 2.25 2.71 2.58 2.73 2.69 0.65", "126 (In2Ga2) 1.87 2.59 3.39 3.17 3.51 3.42 0.83", "127 (InGa2Zn) 1.85 2.21 2.71 2.58 2.81 2.71 0.86", "128 (In2Ga) 1.85 2.17 5.03 4.64 5.30 5.03 0.55", "129 (InGa2) 1.83 2.13 5.71 5.32 5.94 5.72 0.07", "130 (In2Ga) 1.91 2.09 5.73 5.30 5.98 5.72 0.34", "131 (In3Zn) 2.01 2.26 2.66 2.43 2.83 2.67 0.57", "132 (In4) 2.07 2.30 -1.61 -1.48 -1.72 -1.61 0.58", "133 (In3Ga) 1.89 2.50 2.89 2.66 3.04 2.89 0.93", "134 (GaZn2) 1.80 1.95 -4.18 -3.94 -4.35 -4.18 0.93", "135 (In3Zn) 1.96 2.24 -2.04 -1.90 -2.20 -2.04 0.57", "136 (In3) 2.07 2.18 5.20 4.84 5.46 5.19 0.53", "137 (InGa2) 1.84 2.24 5.04 4.64 5.28 5.06 0.18", "138 (In3Zn) 2.04 2.23 -2.14 -2.05 -2.25 -2.13 0.38", "139 (In3Ga) 1.86 2.32 -3.59 -3.51 -3.63 -3.59 0.32", "140 (In2Ga) 1.85 2.28 5.15 4.82 5.39 5.15 0.34", "141 (InGa2) 1.83 2.11 4.90 4.54 5.13 4.90 0.42", "142 (Ga3) 1.84 1.88 6.23 5.90 6.41 6.25 0.26", "143 (InGaZn) 1.79 2.06 -3.49 -3.31 -3.63 -3.49 0.91", "144 (GaZn3) 1.85 2.20 -3.20 -3.04 -3.34 -3.20 0.93", "145 (In3) 2.06 2.12 4.22 3.83 4.49 4.21 0.49", "146 (In3Zn) 2.07 2.20 2.06 1.98 2.21 2.05 0.15", "147 (In2GaZn) 1.98 2.16 1.71 1.67 -1.83 1.72 0.93", "148 (InGa2) 1.84 2.21 -5.12 -4.75 -5.30 -5.14 0.89", "149 (Ga2Zn2) 1.88 2.37 3.90 3.77 4.05 3.90 0.29", "150 (InGaZn) 1.82 2.14 4.57 4.37 4.68 4.57 0.55", "151 (In3Ga) 1.92 2.40 3.24 3.14 3.33 3.22 0.68", "152 (In2GaZn) 1.96 2.34 2.48 2.40 -2.60 2.48 0.96", "153 (In2Zn2) 1.98 2.21 -1.85 -1.71 -2.03 -1.85 0.60", "154 (InGa2) 1.84 2.06 5.60 5.17 5.86 5.60 0.46", "155 (InGaZn) 1.85 2.17 4.85 4.58 5.03 4.85 0.57", "156 (InGaZn2) 1.90 2.11 2.62 2.54 2.70 2.62 0.53", "157 (InGaZn) 1.85 2.03 5.58 5.11 5.83 5.56 0.33", "158 (InGaZn2) 1.88 2.38 -3.08 -2.90 -3.24 -3.09 0.45", "159 (In3Ga) 1.87 2.37 3.00 2.80 3.15 3.00 0.50", "160 (In3Zn) 2.07 2.29 1.95 1.70 2.19 1.97 0.38", "161 (In2Ga) 1.86 2.09 4.90 4.36 5.21 4.88 0.32", "162 (In3Zn) 2.09 2.39 -2.53 -2.24 2.77 -2.51 0.96", "163 (In3Ga) 1.88 2.35 2.72 2.62 2.78 2.72 0.75", "164 (In2GaZn) 1.82 2.33 2.30 2.12 2.46 2.30 0.90", "165 (In2GaZn2) 1.97 2.62 2.74 2.64 2.81 2.73 0.33", "166 (In2Ga) 1.83 2.22 5.11 4.86 5.29 5.12 0.23", "167 (In3) 2.03 2.12 4.93 -4.48 5.28 4.93 0.98", "168 (InGa2) 1.89 2.18 4.38 4.07 4.58 4.38 0.38", "169 (In2Ga) 1.87 2.37 4.12 3.83 4.35 4.12 0.21", "170 (In2Ga) 1.83 2.14 4.82 4.47 5.06 4.82 0.34", "171 (In2GaZn) 1.91 2.32 2.51 -2.40 2.70 2.51 0.97", "172 (InGa2) 1.84 2.19 5.21 4.89 5.43 5.22 0.74", "173 (In2Ga2) 1.89 2.21 2.12 2.01 2.14 2.11 0.19"], "mean_size_of_C_Q_MHz": {"all": {"r²SCAN": 3.93, "LAK": 3.67, "HSE06": 4.1, "semicore r²SCAN": 3.93}, "the 56 with 3 metals": {"r²SCAN": 5.04, "LAK": 4.68, "HSE06": 5.26, "semicore r²SCAN": 5.04}, "the 44 with 4 metals": {"r²SCAN": 2.61, "LAK": 2.46, "HSE06": 2.72, "semicore r²SCAN": 2.6}}}, "run_times": ["r²SCAN ground state, with core levels and field gradients, in VASP (174 atoms): 574 s on 16 vCPUs (Intel Xeon).", "LAK ground state, with core levels and field gradients, in VASP (174 atoms): 831 s on 16 vCPUs (AMD EPYC).", "HSE06 ground state, with core levels and field gradients, in VASP (174 atoms): 4,190 s on 16 vCPUs (AMD EPYC).", "semicore r²SCAN ground state, with core levels and field gradients, in VASP (174 atoms): 4,153 s on 16 vCPUs (Intel Xeon)."]}